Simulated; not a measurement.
{"property": "core-level binding energies and their shifts (XPS)", "surface": "bare NiAl(110)", "species": "HI (hydrogen iodide), after a reaction on the surface. It is split into I (bonded to the surface's Al and Ni) and H (bonded to the surface's Ni). Within the adsorbate 1 I–H bond opened.", "structure_from": "r²SCAN+rVV10 in our DFT code relaxed it, after a search with a learned potential. That search was for the whole adsorbate and met this product on the way, so other products may lie lower, and the barrier to it wasn't calculated. In that functional it lies at -2.17 eV from the clean slab and the free adsorbate.", "series": ["Core levels of the products of the adsorption of the hydrogen halides on bare NiAl(110), changing the halogen", "Core levels of the products of the adsorption of HI on bare silicides and aluminides, changing the compound"], "slab": "The slab was cut from the bulk crystal, with 4 atomic layers. The lowest 2 are held at the bulk's places. Here its cell has 32 Ni, 32 Al, I and H in all, on 0.92 nm², which makes 1.08 of the added species per nm².", "definition": "A binding energy is the energy that takes one electron out of that atom's core shell, with the other electrons relaxed and the nuclei held, as in the main line of an X-ray photoelectron spectrum (XPS). It counts from the Fermi level. For a shift from a gas, the clean face's work function is added. A shift is this line less the other, so that a positive one is a higher binding energy. Its initial-state part is the change in the depth of the shell's Kohn–Sham level without a hole, and its final-state part is the rest, which is negative where the hole is better screened. Satellites, multiplets and vibrations are left out.", "method": "Plane-wave PAW DFT in VASP 6.6.1, in r²SCAN, RPBE and PBEsol, all on that one structure, with a cutoff of 450 eV, real-space projectors, Gaussian smearing of 0.15 eV, a Γ-centred 3×3 mesh, and the Coulomb kernel cut off across the vacuum. The PAW files are Ni, Al_GW, I and H. Each energy is the difference of two self-consistent total energies, with and without the hole (ΔSCF). The hole is spherical and has no spin, and the rest of the core is frozen. The runs have no spin. The electron goes to the Fermi level. Our own classical correction, for a charge and its mirror image with the calculated dipole, takes out the repulsion of the hole's periodic images. Charges are Bader's, from critic2, and count the hole's own. They're only a rough guide to a shift, since a hole makes its atom's basin swell, and the border between two atoms of one element moves easily. So a species' gain of Bader electrons overstates what the hole draws from the slab, most of all where its atom is bonded to the surface. A bond here is a distance within about 0.4 Å of the sum of two covalent radii.", "scale": "The calculation gives only differences, so each functional is made to match one measured line of each element, which no shift depends on: I 3d5/2 at 627.56 eV in HI gas (as given by Beach, 1985); Ni 2p3/2 at 852.8 eV from the Fermi level in NiAl (as given by Hsu et al., 1988); Al 2p3/2 at 72.7 eV from the Fermi level in aluminium (as given by Preobrajenski et al., 2021).", "known_errors": "Our lab check was on faces of metals, clean and with atoms or small molecules. r²SCAN missed 19 measured shifts of the substrate's own top atoms by 0.07 eV on average, or 20% of their mean size (RPBE by 0.06 eV and PBEsol by 0.06 eV), and by 0.1 at most, and had the right sign in 15 of the 15 of 0.2 eV or more. It missed 34 binding energies by 0.20 eV on average, or 0.05% (RPBE by 0.26 eV and PBEsol by 0.27 eV), and by 0.7 at most. In a change of those from one species or surface to another it missed by 0.29 eV, or 23% of the changes' mean size. That met our own marks. It had no case like this one, with such a species on this sort of substrate, so these values' errors may be larger. The scale of Al is set in a metallic crystal, and carries over to other materials less well. On such scales r²SCAN's binding energies of gases were off from measurements by -0.1 to +0.1 eV for Sn, -1.2 to -0.3 eV for Ti, -1.1 to -0.3 eV for Cr, +0.3 to +0.4 eV for Fe and +0.2 to +0.9 eV for Co (at most 0.3%), and no other element was tested. A distance between such a line and another element's has that error too, and shifts between like compounds should be surer. On the molecules by which we chose the PAW files, r²SCAN's shifts differed on average from those of all-electron PySCF, whose whole core relaxes, by 0.05 eV for I (1%; 3 molecules; 0.32 eV in the final-state part alone), 0.08 eV for Ni (8%; 3 molecules; 0.23 eV in the final-state part alone) and 0.15 eV for Al (6%; 6 molecules; 0.09 eV in the final-state part alone). In tests on Al, Cu or Ru, a line moved by 0.02 eV on average and 0.07 at most with the holes twice as far apart, at the same coverage (6 holes, in PBEsol); by 0.01 eV on average and 0.02 at most with a finer k-mesh (6 holes, in PBEsol); by 0.04 eV on average and 0.14 at most with a cutoff of 600 eV and exact projectors (6 holes, in r²SCAN). At the top of a tall species the holes' distance moved one by 0.11 eV. No thicker slab of a metal was tested. No shift of a surface species from a free molecule was checked against measurements, and such a one also has the error of the face's vacuum level. The lines are for this coverage, and include the field of the species in the other cells. In three PBEsol tests outside metals, a quarter of the coverage moved a line by 0.14 to 0.37 eV, or 14 to 27% of the species' change to the vacuum level. A line also depends on its structure: bonds 0.02 Å shorter moved one molecule's Hf 4f by 0.22 eV.", "substrate": {"about": "Its own lines are of a hole in a supercell of 128 atoms of the bulk crystal, at the slab's calculated lattice. The scales' crystals have lattices of their own, so even a pure metal's line can differ a little from the one that sets its scale.", "binding_energy_eV": {"Ni 2p3/2": {"r²SCAN": 852.87, "RPBE": 852.87, "PBEsol": 852.87}, "Al 2p3/2": {"r²SCAN": 72.42, "RPBE": 72.48, "PBEsol": 72.46}}, "clean_face's_work_function_eV": {"r²SCAN": 4.83, "RPBE": 4.62, "PBEsol": 4.81}, "work_function_with_the_species_in_r²SCAN_eV": 4.53}, "lines": [{"line": "I 3d5/2", "atom": "I1", "which_is": "I, bonded to 2 Ni and Al of the surface", "atoms_like_it_with_itself": 1, "bond_lengths_ang": {"surface Ni": [2.66, 2.66], "surface Al": [2.89]}, "height_over_the_clean_face's_outermost_heavy_atom_ang": 2.1, "binding_energy_eV": {"r²SCAN": 619.86, "RPBE": 619.9, "PBEsol": 619.9}, "shifts": [{"from": "free HI's I bonded to H", "eV": {"r²SCAN": -2.88, "RPBE": -3.04, "PBEsol": -2.85}, "initial-state_part_in_r²SCAN_eV": 0.98, "final-state_part_in_r²SCAN_eV": -3.86}], "in_r²SCAN": {"bader_charge_without_and_with_the_hole_e": [-0.43, -0.05], "species'_gain_of_bader_electrons_with_the_hole": 0.62, "correction_for_the_hole's_images_already_included_eV": -0.01}}, {"line": "Ni 2p3/2", "atom": "Ni2", "which_is": "surface Ni bonded to 6 Al and 4 Ni, and to I of the species", "atoms_like_it_with_itself": 2, "bond_lengths_ang": {"Al": [2.4, 2.44, 2.49, 2.5, 2.5, 2.54], "Ni": [2.79, 2.8, 2.85, 2.9], "species I": [2.66]}, "height_over_the_clean_face's_outermost_heavy_atom_ang": -0.1, "binding_energy_eV": {"r²SCAN": 852.61, "RPBE": 852.61, "PBEsol": 852.61}, "shifts": [{"from": "the substrate's own line", "eV": {"r²SCAN": -0.26, "RPBE": -0.26, "PBEsol": -0.26}, "initial-state_part_in_r²SCAN_eV": -0.26, "final-state_part_in_r²SCAN_eV": 0.0}], "in_r²SCAN": {"bader_charge_without_and_with_the_hole_e": [-1.48, -0.67], "correction_for_the_hole's_images_already_included_eV": 0.0}}, {"line": "Al 2p3/2", "atom": "Al3", "which_is": "surface Al bonded to 6 Ni and 4 Al, and to I of the species", "atoms_like_it_with_itself": 1, "bond_lengths_ang": {"Ni": [2.44, 2.44, 2.46, 2.46, 2.5, 2.5], "Al": [2.87, 2.89, 2.89, 2.89], "species I": [2.89]}, "height_over_the_clean_face's_outermost_heavy_atom_ang": -0.1, "binding_energy_eV": {"r²SCAN": 73.01, "RPBE": 73.02, "PBEsol": 73.0}, "shifts": [{"from": "the substrate's own line", "eV": {"r²SCAN": 0.58, "RPBE": 0.54, "PBEsol": 0.54}, "initial-state_part_in_r²SCAN_eV": 0.71, "final-state_part_in_r²SCAN_eV": -0.13}], "in_r²SCAN": {"bader_charge_without_and_with_the_hole_e": [1.77, 0.19], "correction_for_the_hole's_images_already_included_eV": 0.0}}, {"line": "Ni 2p3/2", "atom": "Ni4", "which_is": "surface Ni bonded to H, 6 Al and 4 Ni", "atoms_like_it_with_itself": 2, "bond_lengths_ang": {"H": [1.69], "Al": [2.41, 2.44, 2.44, 2.48, 2.49, 2.53], "Ni": [2.72, 2.8, 2.8, 2.91]}, "height_over_the_clean_face's_outermost_heavy_atom_ang": -0.2, "binding_energy_eV": {"r²SCAN": 852.8, "RPBE": 852.79, "PBEsol": 852.78}, "shifts": [{"from": "the substrate's own line", "eV": {"r²SCAN": -0.07, "RPBE": -0.08, "PBEsol": -0.09}, "initial-state_part_in_r²SCAN_eV": -0.09, "final-state_part_in_r²SCAN_eV": 0.02}], "in_r²SCAN": {"bader_charge_without_and_with_the_hole_e": [-1.47, -0.69], "correction_for_the_hole's_images_already_included_eV": 0.0}}], "agreement_of_the_functionals": {"shifts_whose_sign_they_agree_on": 3, "shifts_whose_sign_they_disagree_on": 0, "other_shifts_within_0.1_eV_of_zero_in_one_or_more": 1, "their_mean_span": "0.06 eV, or 7% of the shifts' mean size"}, "clean_face's_top_atoms'_binding_energies_in_r²SCAN_eV": ["Al bonded to 6 Ni and 4 Al, 0.0 Å deep: 72.25", "Ni bonded to 6 Al and 4 Ni, 0.2 Å deep: 852.50", "Al bonded to 8 Ni and 6 Al, 2.1 Å deep: 72.27", "Ni bonded to 8 Al and 6 Ni, 2.1 Å deep: 852.83"], "structure": {"about": "In Å, with z along the outward normal. The atoms with lines are numbered, and the rest of the species and the slab's nearest atoms follow.", "cell_ang": [[11.43, 0.0, 0.0], [-5.715, 8.082, 0.0], [0.0, 0.0, 19.0]], "atoms": ["I1 0.00 0.00 0.00", "Ni2 1.45 -0.11 -2.23", "Al3 0.00 1.92 -2.16", "Ni4 1.36 3.94 -2.24", "H 0.00 3.69 -1.27", "Al 2.86 -0.10 -4.17", "Al 0.00 3.94 -4.23", "Al 0.00 -0.11 -4.18", "Al 2.85 3.94 -4.18", "Ni -1.36 3.94 -2.24", "Ni -1.43 1.91 -4.17", "Ni 1.42 1.91 -4.17", "Al 2.82 5.94 -2.10", "Al 2.89 -2.14 -2.09", "Al 0.00 6.02 -2.09", "Ni -1.45 -0.12 -2.23", "Al 2.89 1.94 -2.11", "Al 0.00 -2.20 -2.13", "Ni 1.44 -2.11 -4.18", "Ni 1.41 5.94 -4.20", "Ni 4.30 -0.09 -2.27", "Al -2.89 1.94 -2.11", "Ni 4.27 3.94 -2.27"]}, "run_times": ["the ground state of a slab in VASP, in PBEsol and then RPBE and then r²SCAN (66 atoms): 1,143 s on 16 vCPUs (AMD EPYC).", "a core hole of a slab in VASP, in PBEsol and then RPBE and then r²SCAN, 4 runs (66 atoms): 1,016 to 1,363 s each on 16 vCPUs (AMD EPYC)."]}